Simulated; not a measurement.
{"formula": "CrNbSe4S", "space_group": "P2_1/m", "property": "one free layer's structure and bands, and the energy to peel it off the crystal", "method": {"name": "r²SCAN+rVV10", "program": "dft", "known_error": "Layers with moments or a Hubbard U are all but untested against measurement, and in our tests of r²SCAN+rVV10 on others its exfoliation energies lay within the wide scatter of measurements for three crystals and 35% under the one measurement for a fourth, and of gapless layers only graphene has been compared, whose work function it put 0.3 eV too low."}, "notes": ["The layer's values leave out spin–orbit coupling.", "The free layer keeps the order of spins that it has within the crystal, and no other was tried.", "r²SCAN can give a metal moments that the real one lacks, so the layer's may be false, and so may the bands that it has with them.", "The shortest contact between the crystal's layers is Se–Se.", "The layer was relaxed with about 14 Å of vacuum between its images, keeping its symmetry, and wasn't tested for distortions or unstable vibrations. Its cell is converged to about 0.3% by its stress, with any steps made between relaxations in fixed cells.", "The space group and the ground state are the bulk crystal's, as are the sizes of the errors in the later notes, though their warnings about the method hold for the layer too.", "The remaining notes are on the crystal's structure and ground state.", "Without a U, r²SCAN+rVV10 can turn an insulating sulfide or selenide with moments into a metal, as r²SCAN did GaV₄S₈ in our tests, though most such metals had no gap in HSE06 either.", "r²SCAN+rVV10 can give a metal moments that are too large, or that the real one lacks, and can choose the wrong order."], "caution": "Some of these results are doubtful; see the notes after them.", "values": {"exfoliation_energy_meV_per_Å2": 26.0, "exfoliation_energy_meV_per_atom": 66, "layer_band_gap_eV": 0.0, "layer_states_at_fermi_level_per_eV_per_atom": 0.22, "layer_band_overlap_eV": 0.41, "layer_work_function_eV": 5.0, "layer_magnetic_order": "ferromagnetic", "layer_net_moment_μB_per_formula_unit": 2.82, "layer_thickness_between_outermost_nuclei_Å": 7.57, "layer_strain_when_freed_percent": {"least": -1.1, "greatest": -0.8}, "layer_spacing_in_the_crystal_Å": 8.23, "shortest_contact_between_layers_Å": 3.29}, "structure": {"free_layer": {"layer_group_in_its_standard_setting": "p2_1/m11", "cell": {"a": 3.471, "b": 10.078, "gamma": 90.0}, "columns": ["element", "x", "y", "height_Å", "moment_within_its_sphere_μB"], "atoms": [["Cr", 0.75, 0.3579, -0.615, 2.73], ["Cr", 0.25, 0.6421, 0.615, 2.73], ["Nb", 0.25, 0.0393, -1.828, 0.04], ["Nb", 0.75, 0.9607, 1.828, 0.04], ["Se", 0.75, 0.0683, -3.783, -0.01], ["Se", 0.75, 0.857, -2.763, 0.0], ["Se", 0.25, 0.3056, -2.347, -0.1], ["Se", 0.75, 0.5994, -1.143, -0.12], ["Se", 0.25, 0.4006, 1.143, -0.12], ["Se", 0.75, 0.6944, 2.347, -0.1], ["Se", 0.25, 0.143, 2.763, 0.0], ["Se", 0.25, 0.9316, 3.783, -0.01], ["S", 0.75, 0.1242, -0.203, -0.02], ["S", 0.25, 0.8758, 0.203, -0.02]], "relaxed_in": "r²SCAN+rVV10"}, "bulk_crystal": {"cell": {"a": 9.131, "b": 3.5, "c": 10.192, "beta": 115.61}, "sites": [["Cr", "2e", 0.0734, 0.25, 0.387], ["Nb", "2e", 0.7787, 0.25, 0.8745], ["Se", "2e", 0.1381, 0.25, 0.6505], ["Se", "2e", 0.324, 0.25, 0.9855], ["Se", "2e", 0.4609, 0.25, 0.2429], ["Se", "2e", 0.72, 0.25, 0.5886], ["S", "2e", 0.0247, 0.25, 0.1335]], "relaxed_in": "r²SCAN+rVV10", "starting_structure": "a calculated one, made by putting other elements into a structure from the Materials Project or the Crystallography Open Database and relaxing it with the learned potential PET-OMat"}}, "ground_state": {"method": "r²SCAN+rVV10", "program": "dft", "energy_above_hull_meV_per_atom": 0, "magnetic_order": "ferromagnetic", "kind_of_order_is_decided_in_this_method": false}, "notes_on_the_results": {"notes": ["The layer's bands overlap only slightly, and the method makes gaps too narrow, so the real layer may have one.", "The remaining notes are on the crystal's structure and ground state.", "The magnetic order is undecided, since the lowest states are too close to rank with confidence."]}, "run_times": {"this_property": ["r²SCAN+rVV10 single point, 5 runs (14 atoms, spin-polarised): from 38 s (96 k-points, cell with vacuum) to 1.9 min (768 k-points) on 16 vCPUs (AMD EPYC), summing to 6.4 min.", "r²SCAN+rVV10 relaxation in a fixed cell, 4 runs (14 atoms, 96 k-points, spin-polarised, cell with vacuum, 6 steps): 51 to 73 s each on 16 vCPUs (AMD EPYC), summing to 4.1 min.", "r²SCAN+rVV10 single point with band energies, 2 runs (14 atoms, 96 k-points, spin-polarised, cell with vacuum): 45 s (bands at 29 k-points) and 79 s (bands at 99 k-points) on 16 vCPUs (AMD EPYC).", "Together these used 3.3 vCPU-hours."]}}